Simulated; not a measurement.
{"material": "amorphous SiO₂/largely crystalline HfO₂ with an oxide layer of 75% Ge and 25% Zr", "family": "dipole layers between amorphous silica and largely crystalline hafnia", "design": {"dopant": "Zr", "codopant": "Ge", "share": 75}, "added_cations_1e14_per_cm2": {"Ge": 5.44, "Zr": 1.81}, "method": "Learned potentials made this structure. NEP89 quenched the two films, and PET-MAD relaxed them, and then, with every mass set to 25 u, melted the middle of the stack at 5000 K, held it at 3200 K for 4.5 ps, cooled it to 1400 K in 9 ps and then to 100 K, and relaxed it. r²SCAN at 500 eV (PAW, Γ point, dipole correction) then relaxed it for up to 12 steps, towards 0.12 eV/Å. Atoms tagged 0 stayed where the potentials put them, and those tagged 2 moved as one body. The undoped stacks' and crystalline oxides' values were calculated beforehand in the DFT code, with the same PAW files. A threshold shift is the vacuum step of a blank, which is the same stack with a layer of HfO₂, less this stack's.", "check_against_measurements": "This method missed its check: for six elements, differences between mean shifts were 0.32 V off, where 0.25 was allowed and predicting no change gives 0.44. That supports a large change's direction, and not its size. The other quantities are unchecked. No measured shift was compared for Ge. No measured shift was compared for Zr.", "limits": "There is no silicon channel, gate metal or fixed charge, and the layer was put at the interface by hand. The potentials have no explicit long-range electrostatics. PET-MAD's energies favour large dipoles more than r²SCAN's do, so it probably exaggerates differences between layers. The slab's free faces can set its gap. The melt's height is fixed by an assumed volume for each oxide, which the added thickness mostly repeats.", "note": "This is one small glass. Its step scatters from glass to glass by 0.6 to 1.2 V, depending on the layer, so only the mean of many is a prediction. A state's shares are as the DFT code divides it among the atoms, and another division would give other shares.", "zero_of_the_shifts": "The blank only adds HfO₂ to HfO₂, which should shift nothing, yet its vacuum step lies 0.26 ± 0.05 V from that of the stack with no layer, for an unknown cause. So the zero of these shifts is unsure by about that much, and those from the blank were mostly more negative than the measured ones. This layer's mean shift is negative from the blank and positive from the stack with no layer, so the calculation doesn't show which way it moves a threshold.", "threshold_shift_of_all_cells_V": {"mean": -0.076, "standard_error": 0.07, "cells": 124, "mean_from_the_stack_with_no_layer": 0.179}, "r2SCAN": {"vacuum_step_hafnia_less_silica_eV": -1.185, "slab_gap_eV": 3.886, "highest_filled_state_shares": {"O": 0.94, "Si": 0.0, "Hf": 0.02, "Ge": 0.01, "Zr": 0.03}, "lowest_empty_state_shares": {"O": 0.56, "Si": 0.04, "Hf": 0.08, "Ge": 0.3, "Zr": 0.03}, "threshold_shift_V": -0.184, "largest_force_left_eV_per_angstrom": 0.051, "dopants": {"Ge": {"effective_coordination_number": 3.82, "oxygen_bond_angstrom": 1.751, "share_of_its_oxygens_on_Si": 0.25, "share_of_its_oxygens_on_Hf": 0.5}, "Zr": {"effective_coordination_number": 4.28, "oxygen_bond_angstrom": 2.029, "share_of_its_oxygens_on_Si": 0.22, "share_of_its_oxygens_on_Hf": 0.44}}, "Si_O_Si_bridges": 44, "oxygens_on_one_Si": 8, "O_O_bonds": 0}, "structure_from_the_learned_potentials": {"cell_angstrom": [10.5, 10.5, 29.0], "elements": "O O Si O O O O Si Si O O Si O O O Si O O Si Si Si O O Si O O O Si O O Si Si O O O O O Si Si O O O Si Si O O Si O O Si O O O O O O O O O Si O Si Si O O O O Si Si O O Si Hf O O O Hf Hf O O O Hf O Hf O Hf Hf O O Hf Hf O O O O Hf O O O O Hf Hf O Hf Hf O O O O O O O O O Hf Hf Hf Hf O O O O O Hf O O Hf O O O O Hf O O O Hf Hf O O O Hf O O O O O O O Ge O O O O Ge O O Ge Zr O Zr Ge Ge O O Ge O O O", "tags": "100010111010110001101101111100110011101101010001000101011110010100001000112212121111212222222122211212122112112211121222122111111112122211221221111111111111111111111111", "positions_angstrom": [[10.002, 1.931, 11.116], [0.514, 7.755, 7.922], [7.578, 5.099, 5.96], [5.448, 2.96, 7.314], [10.42, 9.883, 10.557], [6.96, 9.418, 5.743], [9.609, 7.765, 11.887], [7.537, 4.71, 12.183], [2.696, 0.517, 9.366], [1.35, 4.02, 5.376], [0.96, 9.414, 12.95], [0.034, 3.964, 6.36], [1.344, 1.36, 9.512], [6.984, 1.979, 15.619], [3.249, 5.728, 5.606], [6.077, 6.374, 8.214], [7.47, 6.648, 5.386], [9.906, 6.26, 9.696], [10.354, 0.874, 9.925], [3.808, 7.034, 6.37], [5.578, 3.007, 10.77], [6.986, 3.838, 10.944], [5.039, 7.69, 5.541], [7.387, 10.306, 12.286], [1.146, 6.227, 11.685], [7.278, 9.995, 10.685], [5.833, 1.502, 10.27], [5.296, 6.534, 11.276], [6.71, 7.757, 7.647], [0.316, 5.029, 7.552], [6.198, 0.084, 9.601], [2.017, 10.372, 13.73], [4.504, 6.445, 7.744], [2.979, 3.756, 7.447], [8.921, 10.024, 12.744], [3.206, 10.416, 10.814], [9.019, 5.275, 11.906], [4.164, 3.02, 8.271], [10.064, 6.347, 11.302], [4.846, 7.328, 14.371], [4.05, 3.232, 5.123], [1.98, 5.855, 9.262], [5.555, 2.891, 5.708], [10.147, 9.265, 12.034], [9.461, 0.794, 8.554], [3.743, 1.508, 8.68], [9.966, 0.881, 7.024], [5.029, 9.45, 9.467], [0.534, 10.145, 6.712], [2.902, 4.169, 5.856], [2.411, 9.718, 8.451], [6.062, 6.362, 9.852], [6.595, 4.036, 5.196], [4.789, 3.077, 12.139], [0.008, 2.388, 6.748], [4.953, 8.093, 11.586], [6.342, 5.925, 12.452], [3.839, 5.782, 11.331], [2.744, 7.95, 10.421], [0.559, 6.25, 8.562], [9.084, 4.483, 5.794], [3.966, 8.979, 10.61], [1.488, 8.949, 7.366], [4.679, 3.75, 9.612], [8.576, 0.774, 6.214], [6.12, 1.372, 5.533], [6.996, 5.216, 7.495], [7.029, 0.372, 6.469], [2.441, 6.38, 10.718], [2.605, 8.134, 6.48], [6.599, 0.377, 8.093], [6.583, 7.89, 6.022], [8.225, 2.182, 14.106], [3.173, 0.201, 18.231], [6.471, 5.519, 23.869], [1.552, 0.271, 22.063], [5.138, 2.885, 16.199], [2.663, 9.018, 22.345], [10.145, 2.391, 13.785], [9.329, 3.769, 21.864], [1.798, 3.65, 12.14], [10.292, 3.64, 19.93], [7.587, 3.985, 13.604], [7.08, 2.618, 18.698], [4.029, 2.021, 23.833], [1.597, 0.059, 19.362], [0.077, 0.267, 23.45], [4.082, 0.272, 21.869], [9.278, 2.02, 23.824], [2.666, 2.021, 22.354], [7.913, 5.518, 22.341], [9.276, 5.523, 23.82], [6.473, 9.014, 23.869], [4.914, 4.509, 14.79], [1.22, 2.019, 23.877], [5.328, 0.265, 23.454], [4.08, 3.768, 21.87], [8.134, 0.949, 18.097], [5.678, 1.342, 17.659], [6.799, 3.766, 22.062], [3.399, 3.727, 19.438], [5.326, 7.266, 23.447], [0.424, 8.471, 15.84], [5.327, 3.767, 23.455], [7.915, 2.018, 22.347], [9.858, 6.806, 17.699], [1.405, 3.719, 18.677], [1.55, 3.769, 22.064], [2.038, 3.484, 14.994], [7.368, 8.78, 17.431], [9.327, 7.267, 21.858], [6.799, 0.267, 22.06], [5.288, 2.73, 19.684], [1.796, 7.682, 18.435], [7.098, 0.054, 16.55], [0.074, 3.768, 23.452], [6.545, 8.084, 19.02], [2.663, 5.52, 22.347], [1.219, 5.521, 23.871], [9.331, 0.272, 21.862], [0.005, 5.592, 20.211], [4.077, 7.266, 21.863], [6.472, 2.015, 23.873], [4.582, 0.739, 19.465], [8.089, 1.945, 20.336], [0.109, 9.198, 19.892], [9.151, 0.238, 19.68], [7.246, 6.162, 15.634], [1.42, 0.304, 15.177], [3.73, 3.605, 17.508], [5.462, 9.796, 15.719], [0.074, 7.268, 23.444], [8.156, 8.908, 20.197], [1.546, 7.269, 22.052], [4.029, 9.016, 23.819], [7.913, 9.017, 22.339], [8.307, 5.339, 17.224], [5.757, 9.755, 19.682], [6.797, 7.268, 22.052], [1.221, 9.015, 23.869], [9.71, 7.322, 19.744], [9.278, 9.019, 23.815], [4.028, 5.521, 23.825], [0.214, 1.546, 19.904], [2.826, 1.876, 20.202], [7.214, 1.356, 12.673], [8.954, 0.189, 15.519], [7.863, 6.454, 19.16], [5.854, 5.955, 14.666], [0.25, 0.097, 17.772], [2.967, 5.654, 20.122], [2.856, 8.978, 20.261], [3.454, 9.625, 13.677], [0.055, 10.184, 16.083], [9.779, 4.376, 16.313], [1.794, 5.992, 16.257], [5.023, 9.092, 14.241], [3.344, 3.115, 13.497], [6.391, 9.424, 13.19], [1.259, 4.133, 16.572], [0.662, 2.409, 12.399], [0.913, 7.267, 16.981], [4.738, 7.238, 18.743], [2.082, 1.301, 12.904], [3.206, 7.362, 19.521], [4.223, 1.909, 14.806], [6.65, 4.062, 17.317], [8.772, 3.888, 18.724]]}, "structure_after_r2SCAN": {"cell_angstrom": [10.5, 10.5, 29.0], "elements": "O O Si O O O O Si Si O O Si O O O Si O O Si Si Si O O Si O O O Si O O Si Si O O O O O Si Si O O O Si Si O O Si O O Si O O O O O O O O O Si O Si Si O O O O Si Si O O Si Hf O O O Hf Hf O O O Hf O Hf O Hf Hf O O Hf Hf O O O O Hf O O O O Hf Hf O Hf Hf O O O O O O O O O Hf Hf Hf Hf O O O O O Hf O O Hf O O O O Hf O O O Hf Hf O O O Hf O O O O O O O Ge O O O O Ge O O Ge Zr O Zr Ge Ge O O Ge O O O", "tags": "100010111010110001101101111100110011101101010001000101011110010100001000112212121111212222222122211212122112112211121222122111111112122211221221111111111111111111111111", "positions_angstrom": [[9.872, 1.956, 11.072], [0.514, 7.755, 7.922], [7.578, 5.099, 5.96], [5.448, 2.96, 7.314], [10.321, 9.9, 10.59], [6.96, 9.418, 5.743], [9.487, 7.751, 11.837], [7.454, 4.757, 12.239], [2.676, 0.531, 9.367], [1.35, 4.02, 5.376], [0.841, 9.36, 12.942], [0.034, 3.964, 6.36], [1.311, 1.345, 9.542], [6.513, 2.194, 15.601], [3.249, 5.728, 5.606], [6.077, 6.374, 8.214], [7.47, 6.648, 5.386], [9.888, 6.23, 9.68], [10.308, 0.879, 9.941], [3.808, 7.034, 6.37], [5.469, 3.013, 10.825], [6.856, 3.866, 11.044], [5.039, 7.69, 5.541], [7.297, 10.382, 12.352], [1.086, 6.284, 11.685], [7.225, 10.064, 10.742], [5.794, 1.535, 10.282], [5.243, 6.573, 11.258], [6.71, 7.757, 7.647], [0.316, 5.029, 7.552], [6.178, 0.12, 9.613], [1.812, 10.423, 13.698], [4.504, 6.445, 7.744], [2.979, 3.756, 7.447], [8.803, 9.979, 12.809], [3.194, 10.443, 10.815], [8.943, 5.267, 11.889], [4.164, 3.02, 8.271], [9.999, 6.34, 11.288], [4.673, 7.437, 14.314], [4.05, 3.232, 5.123], [1.97, 5.868, 9.274], [5.555, 2.891, 5.708], [10.014, 9.249, 12.045], [9.461, 0.794, 8.554], [3.743, 1.508, 8.68], [9.966, 0.881, 7.024], [5.014, 9.479, 9.454], [0.534, 10.145, 6.712], [2.902, 4.169, 5.856], [2.411, 9.718, 8.451], [6.037, 6.359, 9.854], [6.595, 4.036, 5.196], [4.603, 3.038, 12.152], [0.008, 2.388, 6.748], [4.927, 8.127, 11.564], [6.258, 5.997, 12.481], [3.789, 5.816, 11.352], [2.72, 7.978, 10.41], [0.559, 6.25, 8.562], [9.084, 4.483, 5.794], [3.945, 9.01, 10.592], [1.488, 8.949, 7.366], [4.637, 3.763, 9.619], [8.576, 0.774, 6.214], [6.12, 1.372, 5.533], [6.996, 5.216, 7.495], [7.029, 0.372, 6.469], [2.393, 6.42, 10.732], [2.605, 8.134, 6.48], [6.599, 0.377, 8.093], [6.583, 7.89, 6.022], [8.018, 2.306, 14.278], [2.735, 0.472, 18.377], [5.85, 5.771, 23.97], [0.931, 0.523, 22.164], [4.688, 3.108, 16.247], [2.042, 9.27, 22.446], [9.912, 2.508, 13.765], [8.708, 4.022, 21.965], [1.586, 3.702, 12.085], [9.813, 3.933, 20.036], [7.44, 4.131, 13.697], [6.562, 2.902, 18.772], [3.408, 2.273, 23.934], [1.029, 0.343, 19.335], [-0.544, 0.52, 23.551], [3.461, 0.524, 21.97], [8.657, 2.273, 23.925], [2.045, 2.273, 22.454], [7.292, 5.771, 22.442], [8.655, 5.776, 23.921], [5.852, 9.266, 23.97], [4.655, 4.642, 14.712], [0.599, 2.271, 23.978], [4.707, 0.518, 23.555], [3.459, 4.02, 21.97], [7.734, 1.318, 18.149], [5.228, 1.597, 17.717], [6.178, 4.019, 22.163], [2.838, 4.006, 19.463], [4.705, 7.518, 23.548], [-0.25, 8.687, 15.945], [4.706, 4.019, 23.556], [7.294, 2.27, 22.447], [9.4, 6.952, 17.811], [0.875, 4.002, 18.746], [0.928, 4.021, 22.164], [1.746, 3.842, 14.896], [7.012, 9.15, 17.613], [8.706, 7.52, 21.958], [6.178, 0.52, 22.16], [4.708, 3.053, 19.687], [1.386, 8.056, 18.356], [6.684, 0.372, 16.637], [-0.547, 4.021, 23.553], [6.03, 8.378, 19.08], [2.042, 5.773, 22.448], [0.598, 5.774, 23.972], [8.71, 0.525, 21.963], [-0.536, 5.874, 20.337], [3.456, 7.518, 21.964], [5.851, 2.267, 23.974], [4.058, 1.031, 19.636], [7.37, 2.137, 20.445], [-0.524, 9.485, 19.738], [8.507, 0.497, 19.819], [7.002, 6.289, 15.601], [1.143, 0.332, 15.116], [3.149, 3.864, 17.487], [5.199, 9.916, 15.735], [-0.547, 7.52, 23.545], [7.568, 9.144, 20.344], [0.925, 7.521, 22.153], [3.408, 9.269, 23.92], [7.292, 9.27, 22.44], [7.942, 5.482, 17.253], [5.248, 10.047, 19.76], [6.176, 7.52, 22.153], [0.6, 9.268, 23.97], [9.099, 7.573, 19.836], [8.657, 9.272, 23.915], [3.407, 5.774, 23.925], [-0.409, 1.782, 19.972], [2.246, 2.173, 20.284], [7.192, 1.435, 12.764], [8.599, 0.549, 15.552], [7.325, 6.735, 19.234], [5.678, 6.042, 14.547], [0.007, 0.55, 17.629], [2.402, 5.935, 20.167], [2.209, 9.216, 20.354], [3.279, 9.746, 13.671], [-0.29, 10.439, 16.04], [9.398, 4.446, 16.421], [1.249, 6.231, 16.281], [4.836, 9.2, 14.242], [3.104, 3.282, 13.467], [6.204, 9.567, 13.208], [0.953, 4.322, 16.548], [0.444, 2.468, 12.397], [0.392, 7.506, 17.039], [4.218, 7.534, 18.855], [1.829, 1.348, 12.868], [2.652, 7.649, 19.573], [3.776, 2.092, 14.885], [6.2, 4.296, 17.329], [8.249, 4.151, 18.886]]}, "run_times": ["melt and quench of 2 cells with the learned potential PET-MAD, 64 runs (168 atoms): 2,061 to 5,232 s each on 4 vCPUs (AMD EPYC, Intel Xeon).", "r²SCAN relaxation, 128 runs (168 atoms): 105 to 713 s each on 16 vCPUs (AMD EPYC, Intel Xeon).", "HSE06 single point, 3 runs (168 atoms): 410 to 518 s each on 16 vCPUs (AMD EPYC)."]}